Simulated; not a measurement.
{"formula": "CaRhBi3", "space_group": "Amm2", "property": "plasma frequency and Fermi velocity", "method": {"name": "r²SCAN+rVV10", "program": "The DFT code and BoltzTraP2 26.3.1", "known_error": "In our tests on 28 metals, its plasma frequencies missed the measured ones by 13% in the median and were mostly too high, most of all in the magnets Fe and FeSn, at 1.7 and 2.6 times the measured."}, "notes": ["BoltzTraP2 interpolated the bands from 638 irreducible k-points. The sums over the Fermi surface are at 300 K, without spin–orbit coupling. The plasma frequency is Drude's, unscreened. All electrons are taken to have one mean free path λ, which isn't calculated. Correlations that make electrons heavier are left out."], "structure": {"cell": {"a": 4.504, "b": 4.897, "c": 12.392}, "sites": [["Ca", "2a", 0, 0, 0], ["Rh", "2a", 0, 0, 0.3336], ["Bi", "2a", 0, 0, 0.7285], ["Bi", "2b", 0.5, 0, 0.2024], ["Bi", "2b", 0.5, 0, 0.4676]], "relaxed_in": "r²SCAN+rVV10", "starting_structure": "a calculated one from the Alexandria database"}, "values": {"plasma_frequency_eV": 3.92, "rms_fermi_velocity_1e5_m_per_s": 5.69, "resistivity_times_mean_free_path_1e-16_ohm_m2": 19.4, "lowest_plasma_frequency_eV": 3.58, "highest_plasma_frequency_eV": 4.52, "resistivity_times_mean_free_path_along_best_axis_1e-16_ohm_m2": 15.0, "resistivity_times_mean_free_path_along_worst_axis_1e-16_ohm_m2": 23.1}, "ground_state": {"method": "r²SCAN+rVV10", "program": "dft", "energy_above_hull_meV_per_atom": 121, "magnetic_order": "none"}, "notes_on_the_results": {"notes": ["The plasma frequency is 4.52 eV along a, 3.58 along b and 3.58 along c, with a root mean square of 3.92. On their own k-mesh, these sums have 0.50 states per eV and atom at the Fermi level.", "The resistivity times λ is 15.0 × 10⁻¹⁶ Ω m² along a, 22.5 along b and 23.1 along c, with a harmonic mean of 19.4."]}, "run_times": {"this_property": ["r²SCAN+rVV10 single point with band energies (5 atoms, 336 k-points, bands at 106 k-points): 21 s on 4 vCPUs (AMD EPYC).", "r²SCAN+rVV10 single point with band energies, 4 runs (5 atoms, 336 k-points): from 10 s (bands at 268 k-points) to 25 s (bands at 638 k-points) on 16 vCPUs, summing to 71 s.", "BoltzTraP2, band interpolation and Boltzmann transport, 3 runs (5 atoms, 4 bands): from 4 s (106 irreducible k-points) to 6 s (638 irreducible k-points) on 4 vCPUs (Intel Xeon), summing to 15 s.", "Together these used 21 vCPU-minutes."]}}